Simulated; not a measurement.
{"material": "GeH on SiH", "family": "stacked monolayers of unlike semiconductors", "design": {"first": "SiH", "second": "GeH"}, "what": "The band offsets of one monolayer on another. The barrier for an electron is the second sheet's conduction edge less the first's, and for a hole the first's valence edge less the second's. Where a sheet's two faces are of different elements, the one named last faces the other sheet. A polar sheet's free structure may be given either way up. No sheet's stability was tested. Structures are Cartesian, in Å.", "method": "Each free sheet is relaxed in r²SCAN+rVV10 within its structure type, after a rough relaxation in PBEsol. Its band edges against the vacuum are HSE06's, with r²SCAN's shift by spin–orbit coupling. A slightly strained common cell, relaxed in r²SCAN+rVV10, adds the dipole that joining makes. It stands for a twisted or incommensurate stack, on which the spacing and binding depend. The sheets' mixing of states and screening of each other are left out, as are excitons, and an alloy is one ordered cell. All is in VASP, without spin polarisation.", "check_against_measurements": {"summary": "No barrier for electrons was scored against a measurement in this family. Five between dichalcogenides of Mo, W or Pt were missed by 0.07 eV on average (Baranowski 2017, Li 2021, Catanzaro 2023, Zhao 2024, Zhang 2025). The one that was found for another sheet, from MoS₂ into BN, is converted from two measurements for holes that disagree (Xing 2020, Huberich 2026), and the calculation is 1.3 eV under their mean. The barrier for holes failed its check, mostly through doubtful measurements that it missed by up to 2.8 eV, as from WSe₂ into SnS₂ (Zribi 2019). It was 0.4 to 0.5 eV too small into BN from three dichalcogenides (Ulstrup 2019, Sushko 2020, Magorrian 2022), and 0.4 too large from MoSe₂ into PbI₂ (Xiao 2020). From WS₂ into GaS it is 0.97 eV, against 0.58 for stoichiometric GaS and 0.92 for a sulphur-poor film (Lu 2021). The least change below is a guess from those misses. No binding energy was checked.", "properties": {"barrier for electrons": {"bar": "unchecked", "least_change_taken_as_resolved": "0.6 eV"}}, "failed": {"barrier for holes": "an error in a change of 1.12 eV, against a bar of 0.35 and 1.07 for predicting no change, mostly through three doubtful measurements among nine"}}, "caution": "Some of these results are doubtful; see the notes after them.", "first": {"name": "SiH", "formula": "SiH", "structure_type": "a honeycomb capped on both sides", "edges_against_the_facing_vacuum_eV": {"r2SCAN": {"valence": -5.288, "conduction": -2.831}, "HSE06": {"valence": -5.566, "conduction": -2.642}, "HSE06_with_spin_orbit_shift": {"valence": -5.55, "conduction": -2.643}}, "edges_in_this_cell's_zone": ["Γ", "M"], "gap_eV": 2.907, "least_direct_gap_eV": 3.195, "vacuum_rise_from_far_to_facing_side_eV": -0.0, "before_relaxing": {"symbols": ["H", "Si", "Si", "H"], "cell": [[3.7074, 0.0, 0.0], [-1.8537, 3.210703, 0.0], [0.0, 0.0, 17.428893]], "positions": [[0.0, 0.0, 7.0], [0.0, 0.0, 8.42], [-0.0, 2.140468, 9.008893], [-0.0, 2.140468, 10.428893]]}, "relaxed": {"symbols": ["H", "Si", "Si", "H"], "cell": [[3.856507, 0.0, 0.0], [-1.928253, 3.339833, 0.0], [0.0, 0.0, 17.708693]], "positions": [[0.0, 0.0, 7.0], [0.0, 0.0, 8.491607], [0.0, 2.226555, 9.217086], [0.0, 2.226555, 10.708693]]}}, "second": {"name": "GeH", "formula": "GeH", "structure_type": "a honeycomb capped on both sides", "edges_against_the_facing_vacuum_eV": {"r2SCAN": {"valence": -5.007, "conduction": -3.434}, "HSE06": {"valence": -5.224, "conduction": -3.176}, "HSE06_with_spin_orbit_shift": {"valence": -5.13, "conduction": -3.178}}, "edges_in_this_cell's_zone": ["Γ", "Γ"], "gap_eV": 1.952, "least_direct_gap_eV": 1.952, "vacuum_rise_from_far_to_facing_side_eV": -0.0, "before_relaxing": {"symbols": ["H", "Ge", "Ge", "H"], "cell": [[4.008, 0.0, 0.0], [-2.004, 3.47103, 0.0], [0.0, 0.0, 17.656641]], "positions": [[0.0, 0.0, 7.0], [0.0, 0.0, 8.51], [-0.0, 2.31402, 9.146641], [-0.0, 2.31402, 10.656641]]}, "relaxed": {"symbols": ["H", "Ge", "Ge", "H"], "cell": [[3.999243, 0.0, 0.0], [-1.999622, 3.463446, 0.0], [0.0, 0.0, 17.814581]], "positions": [[0.0, 0.0, 7.0], [0.0, 0.0, 8.537005], [0.0, 2.308964, 9.277576], [0.0, 2.308964, 10.814581]]}}, "alignment": "type I, with both carriers lowest in GeH", "barriers_from_first_into_second_eV": {"electron": -0.51, "hole": -0.445}, "stack": {"principal_strains": [[0.0187, 0.0187], [-0.0177, -0.0177]], "spacing_A": 1.964, "rigid_binding_meV_per_A2": 5.35, "rise_of_second_sheet_by_the_dipole_eV": 0.025, "before_relaxing": {"symbols": ["H", "Si", "Si", "H", "H", "Si", "Si", "H", "H", "Si", "Si", "H", "H", "Si", "Si", "H", "H", "Si", "Si", "H", "H", "Si", "Si", "H", "H", "Si", "Si", "H", "H", "Ge", "Ge", "H", "H", "Ge", "Ge", "H", "H", "Ge", "Ge", "H", "H", "Ge", "Ge", "H", "H", "Ge", "Ge", "H", "H", "Ge", "Ge", "H", "H", "Ge", "Ge", "H"], "cell": [[10.393895, 0.0, 0.0], [-5.196948, 9.001378, 0.0], [0.0, 0.0, 23.683274]], "positions": [[6.68179, 1.285911, 7.0], [6.68179, 1.285911, 8.491607], [4.454527, 0.857274, 9.217086], [4.454527, 0.857274, 10.708693], [5.939368, 5.143645, 7.0], [5.939368, 5.143645, 8.491607], [3.712105, 4.715007, 9.217086], [3.712105, 4.715007, 10.708693], [2.969684, 2.571822, 7.0], [2.969684, 2.571822, 8.491607], [0.742421, 2.143185, 9.217086], [0.742421, 2.143185, 10.708693], [0.0, 0.0, 7.0], [0.0, 0.0, 8.491607], [2.969684, 8.572741, 9.217086], [2.969684, 8.572741, 10.708693], [2.227263, 6.429556, 7.0], [2.227263, 6.429556, 8.491607], [-0.0, 6.000918, 9.217086], [-0.0, 6.000918, 10.708693], [-0.742421, 3.857733, 7.0], [-0.742421, 3.857733, 8.491607], [7.424211, 3.429096, 9.217086], [7.424211, 3.429096, 10.708693], [-1.484843, 7.715467, 7.0], [-1.484843, 7.715467, 8.491607], [-3.712106, 7.286829, 9.217086], [-3.712106, 7.286829, 10.708693], [7.734211, 2.741822, 16.683274], [7.734211, 2.741822, 15.146269], [6.249368, 1.027274, 14.405698], [6.249368, 1.027274, 12.868693], [4.764526, 5.313645, 16.683274], [4.764526, 5.313645, 15.146269], [3.279684, 3.599097, 14.405698], [3.279684, 3.599097, 12.868693], [4.022105, 1.455911, 16.683274], [4.022105, 1.455911, 15.146269], [-2.659685, 8.742741, 14.405698], [-2.659685, 8.742741, 12.868693], [1.794842, 7.885467, 16.683274], [1.794842, 7.885467, 15.146269], [0.309999, 6.170919, 14.405698], [0.309999, 6.170919, 12.868693], [1.052421, 4.027733, 16.683274], [1.052421, 4.027733, 15.146269], [-0.432422, 2.313185, 14.405698], [-0.432422, 2.313185, 12.868693], [0.31, 0.17, 16.683274], [0.31, 0.17, 15.146269], [4.022105, 7.45683, 14.405698], [4.022105, 7.45683, 12.868693], [-1.917264, 6.599556, 16.683274], [-1.917264, 6.599556, 15.146269], [6.991789, 4.885008, 14.405698], [6.991789, 4.885008, 12.868693]]}, "relaxed": {"symbols": ["H", "Si", "Si", "H", "H", "Si", "Si", "H", "H", "Si", "Si", "H", "H", "Si", "Si", "H", "H", "Si", "Si", "H", "H", "Si", "Si", "H", "H", "Si", "Si", "H", "H", "Ge", "Ge", "H", "H", "Ge", "Ge", "H", "H", "Ge", "Ge", "H", "H", "Ge", "Ge", "H", "H", "Ge", "Ge", "H", "H", "Ge", "Ge", "H", "H", "Ge", "Ge", "H"], "cell": [[10.393895, 0.0, 0.0], [-5.196948, 9.001378, 0.0], [0.0, 0.0, 23.483972]], "positions": [[6.681279, 1.285727, 7.00033], [6.68206, 1.285911, 8.493415], [4.454421, 0.85707, 9.191778], [4.453023, 0.857637, 10.684498], [5.939984, 5.143476, 7.000466], [5.939145, 5.144113, 8.493542], [3.712167, 4.716296, 9.188913], [3.71373, 4.718826, 10.680729], [2.970163, 2.572254, 7.000234], [2.969859, 2.571621, 8.493241], [0.743921, 2.143305, 9.188767], [0.746565, 2.142732, 10.680483], [-0.000128, -0.000179, 7.000649], [-5e-05, -7.9e-05, 8.492916], [2.968699, 8.573323, 9.190759], [2.967613, 8.574769, 10.683054], [2.227545, 6.429886, 7.000081], [2.227493, 6.430201, 8.492818], [-0.000934, 6.000396, 9.182858], [-0.00237, 5.999642, 10.673551], [-0.742714, 3.856868, 7.0], [-0.742298, 3.856746, 8.492681], [7.424645, 3.428442, 9.190843], [7.425168, 3.426051, 10.683233], [-1.485441, 7.716137, 7.000238], [-1.485716, 7.715765, 8.493129], [-3.712251, 7.286271, 9.191762], [-3.713165, 7.285405, 10.68431], [7.733387, 2.742208, 16.483509], [7.731306, 2.739274, 14.949646], [6.248145, 1.027357, 14.177525], [6.251041, 1.0278, 12.642407], [4.764269, 5.313196, 16.482754], [4.764673, 5.312062, 14.948804], [3.277201, 3.598665, 14.181011], [3.278222, 3.595282, 12.646766], [4.022574, 1.455382, 16.482771], [4.020193, 1.456202, 14.948365], [-2.659656, 8.741635, 14.176832], [-2.659184, 8.743978, 12.642189], [1.795612, 7.886327, 16.483391], [1.798158, 7.885896, 14.949387], [0.313069, 6.174032, 14.185692], [0.312573, 6.172178, 12.653241], [1.052434, 4.027292, 16.483972], [1.05086, 4.031173, 14.950149], [-0.434122, 2.31459, 14.181215], [-0.436362, 2.313888, 12.646785], [0.31036, 0.169906, 16.483245], [0.312741, 0.170652, 14.948891], [4.025313, 7.455619, 14.179286], [4.023981, 7.454753, 12.644466], [-1.91784, 6.599882, 16.482908], [-1.917178, 6.598363, 14.948681], [6.99174, 4.883193, 14.179186], [6.990801, 4.887346, 12.644336]]}}, "notes_on_the_results": {"warnings": ["One barrier is too near zero for this method to settle the type of alignment."]}, "run_times": ["r²SCAN+rVV10 relaxation of a free sheet in VASP, on 8×8 k-points, 2 runs (4 atoms): 182 to 206 s each on 16 vCPUs (AMD EPYC, Intel Xeon).", "r²SCAN and HSE06 bands of a free sheet in VASP, on 12×12 k-points, 2 runs (4 atoms): 106 to 108 s each on 16 vCPUs (AMD EPYC, Intel Xeon).", "r²SCAN bands of a free sheet with spin–orbit coupling in VASP, on 24×24 k-points, 2 runs (4 atoms): 93 to 219 s each on 16 vCPUs (AMD EPYC).", "r²SCAN+rVV10 search for the stack's spacing in VASP, on 2×2 k-points (56 atoms): 1,701 s on 16 vCPUs (AMD EPYC).", "r²SCAN+rVV10 relaxation of the stack in VASP, on 2×2 k-points (56 atoms): 1,208 s on 16 vCPUs (AMD EPYC).", "r²SCAN+rVV10 energy and dipole of the stack in VASP, on 2×2 k-points (56 atoms): 389 s on 16 vCPUs (AMD EPYC).", "r²SCAN+rVV10 energy and dipole of the stack's lower sheet in VASP, on 2×2 k-points (28 atoms): 249 s on 16 vCPUs (AMD EPYC).", "r²SCAN+rVV10 energy and dipole of the stack's upper sheet in VASP, on 2×2 k-points (28 atoms): 413 s on 16 vCPUs (AMD EPYC)."]}